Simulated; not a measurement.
{"formula": "MgPd2Sb", "space_group": "P6_3/mmc", "property": "Bader charges", "method": {"name": "r²SCAN, with Bader's analysis of the density", "program": "our DFT code", "known_error": "In our tests on over 100 crystals, our DFT code's and VASP's mean charges of an element differed by 0.01 e in the median, and by about 0.3 e at most, in perchlorates, where our DFT code's match a calculation with all the electrons."}, "notes": ["A Bader charge is not an oxidation state: in a salt it's usually smaller, and in an alloy it also counts how the atoms share the space.", "Our own script averages the atoms' charges, and gives any maximum of the density on a bond between two like atoms of a non-metal or metalloid to those atoms.", "Electrons between the atoms, as in an electride, count as an atom's unless the density has a maximum there.", "The values leave out spin–orbit coupling."], "caution": "The crystal's structure or ground state is in some doubt; see the notes after the results.", "values": {"mean_charges_e": {"Mg": 1.6, "Pd": -0.8, "Sb": 0.0}, "mean_basin_volumes_Å3": {"Mg": 6.1, "Pd": 20.6, "Sb": 24.5}}, "structure": {"cell": {"a": 4.497, "c": 8.189}, "sites": [["Mg", "2a", 0, 0, 0], ["Pd", "4f", "1/3", "2/3", 0.583], ["Sb", "2c", "1/3", "2/3", 0.25]], "relaxed_in": "r²SCAN", "starting_structure": "a calculated one from the Open Quantum Materials Database"}, "ground_state": {"method": "r²SCAN", "program": "our DFT code", "energy_above_hull_meV_per_atom": 45, "magnetic_order": "none"}, "notes_on_the_results": {"notes": ["The remaining notes are on the crystal's structure and ground state.", "Another structure of this formula, one from the Materials Project in space group Fm-3m, lies 14 meV per atom below the crystal."]}, "run_times": {"this_property": ["Our DFT code, r²SCAN single point with Bader charges (8 atoms, 726 k-points): 16 s on 4 vCPUs (AMD EPYC)."]}}